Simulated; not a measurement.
{"fragment": "F", "formula": "F", "covered_by": "F*, 12 in the cell, or 10.8 a nm²", "face": "Mo(321)", "about": "Part of a network of reactions for the thermal atomic layer deposition of Mo on itself. The slab was cut from the crystal at rev-vdW-DF2's lattice (a = 3.149 Å), and is 8.2 Å thick, with its lowest 45% of atoms held. It has narrow (110) terraces, between close-packed steps. In rev-vdW-DF2's tests of this slab with Cl, CO and an adatom, a finer k-mesh than the energies' moved an energy of adsorption by up to 0.02 eV (0.9%), a wider cell (where the site was the same) by 0.010 eV (0.5%), and more held layers by 0.007 eV (0.4%), where the percentages are of those energies' mean size.", "method": "Plane-wave PAW DFT in our DFT code. rev-vdW-DF2 made the structures and vibrations, from starts that learned potentials proposed, and r²SCAN+rVV10, optB88-vdW and RPBE are single points on those structures. optB88-vdW is close kin to rev-vdW-DF2, so their agreement shows little. RPBE has no dispersion, so it binds large fragments too weakly, to the slab and to each other. A star marks what is adsorbed. Energies are electronic, with no zero-point energy unless they say so. PET-MAD ran with D3 dispersion. The slab is Mo66, with its lowest 30 atoms held, in a cell of 1.11 nm² by 22.5 Å, with a dipole correction. Its k-mesh is 2×2 shifted for structures and 3×3 for energies, which are extrapolated from a Gaussian smearing of 0.2 eV. Each energy had a search for lower electronic states. rev-vdW-DF2's also tested for a magnet, and the other methods have spin only where it found one. In a bond or a structure the slab's atoms are marked (s) and the layer's (l), and z is from the slab's highest atom under the layer alone. Atoms count as bonded within 1.22 times the sum of their covalent radii plus 0.1 Å, and hollows of different stacking aren't told apart. Wavenumbers are with the slab held still, so by the reduced mass the stretch of a bond to one of its atoms is too low, by up to about half where that atom is much the lighter. The layer is held still too, so the stretch of a heavy atom's bond to one of its light atoms can be several times too low. The layer's copies are spectators, and whatever the equation names is added to them. Every structure has that same count, which stay whole on the slab but are arranged anew, and its energy is taken against the layer alone, as its own search arranged it, which needn't be the lowest way. What is added can squeeze the spectators into the rest of a small cell, which can cost more than on a wide face at this coverage. Only a metal atom that is added, bare or in a complex, may bond to spectators, and not if one of its ligands is their like. Any other bond to one counts as another species, and so as another step. Whether such a layer would form, or last at a process's temperature, isn't tested here.", "the_layer_alone_in_rev-vdW-DF2": {"copies_by_their_bonds": {"F to 2 Mo": 6, "F to 3 Mo": 6}}, "known_errors": ["Against 9 binding energies of H, O and small molecules on Ru, Rh and Ir, derived from measurements, the mean absolute error was 0.33 eV (29% of the mean size) in rev-vdW-DF2, 0.49 (43%) in r²SCAN+rVV10, 0.33 (29%) in optB88-vdW and 0.29 (25%) in RPBE. In rev-vdW-DF2, all of them were too strong. RPBE's error is mostly that of NH₃ and two alkanes, which it binds too weakly or not at all. In rev-vdW-DF2, 7 differences between them of over 0.2 eV (0.61 on average) were 25% off, and 100% had the right sign. So rev-vdW-DF2 missed our pass mark (0.2 eV and 25%, with differences under 50% off and 85% right in sign). Trends between faces are barely tested. No measured case had a halogen, a precursor or a large ligand, or was on Mo or a compound.", "That check is of clean faces. Among spectators only two values were checked, water's binding among O on Ru and CO's barrier to burning among O on Rh (with 0.44 of a layer, against the measured 0.5), and the mean absolute error was 0.18 eV (20% of the mean size) in rev-vdW-DF2, 0.33 (37%) in r²SCAN+rVV10, 0.18 (21%) in optB88-vdW and 0.27 (30%) in RPBE. These are too few for a pass.", "A lower arrangement may exist. A fragment that is no step's reactant has seldom had such a start.", "Of 161 random states and tops on covered faces, a search twice as long from another seed found one lower by over 0.1 eV for 29 (18%), by 1.12 eV at most, and only a higher one for 25. It found one for 1 of the 2 that had none.", "In 14 random cases with no spin in the narrower cells, VASP's r²SCAN+rVV10 gave the saddles' heights over their two ends within 0.008 eV of this program's on average (1.0% of their mean size), and 0.04 eV at worst."], "search": "The learned potential PET-MAD relaxed 68 starts, and then 32 changes to the lowest. Another learned potential relaxed the lowest again. DFT relaxed 5 of the proposed structures.", "reaction": "F(g) → F*", "its_energy_eV": {"covered": {"rev-vdW-DF2": -4.59, "r²SCAN+rVV10": -4.58, "optB88-vdW": -4.56, "RPBE": -3.91, "range": "0.68 eV, 15% of their mean size (0.03 eV without RPBE)", "signs": "agree"}, "clean": {"rev-vdW-DF2": -5.81, "r²SCAN+rVV10": -5.81, "optB88-vdW": -5.79, "RPBE": -5.36}}, "rise_from_the_clean_face_eV": {"rev-vdW-DF2": 1.22, "r²SCAN+rVV10": 1.23, "optB88-vdW": 1.23, "RPBE": 1.44, "range": "0.22 eV, 17% of their mean size (0.01 eV without RPBE)", "signs": "agree"}, "in_rev-vdW-DF2": {"bonded": "F to 2 Mo", "bonded_on_the_clean_face": "F to 2 Mo", "bonds_to_the_slab_Å": {"F1–Mo(s)": [2.08, 2.16]}, "bader_charge_e": -0.65, "work_function_eV": {"the_layer_alone": 5.56, "with_it": 5.79}, "wavenumbers_cm-1": "175 279 432", "to_the_nearest_spectators_Å": ["F1–F(l) 2.56", "F1–F(l) 2.58", "F1–F(l) 2.71"], "structure_Å": "F1 0.00 0.00 1.25; Mo(s) -0.13 -0.66 -0.72; Mo(s) 0.73 1.60 0.00; F(l) -2.24 -0.61 0.17; F(l) 2.30 1.16 1.36; F(l) -0.16 -2.52 0.27"}, "run_times": ["a search for a fragment's layers with the learned potential PET-MAD (92 atoms): 2,393 s on 16 vCPUs (AMD EPYC).", "anneals by molecular dynamics, and relaxations with a learned potential, and not DFT (78 atoms): 131 s on one shared H100.", "relaxations with a learned potential, and not DFT, 2 runs (78 to 79 atoms): 2 s each on one shared H100.", "rev-vdW-DF2 relaxation of a slab in our DFT code, 9 runs (78 to 79 atoms): 52 to 220 s each on 16 vCPUs (AMD EPYC).", "rev-vdW-DF2 single point on a slab in our DFT code, with a search for lower electronic states, 5 runs (78 to 79 atoms): 32 to 538 s each on 16 vCPUs (AMD EPYC, Intel Xeon).", "a search for a fragment's poses with the learned potential PET-MAD (67 atoms): 35 s on 16 vCPUs (AMD EPYC).", "a search for a fragment's poses among spectators with the learned potential PET-MAD (79 atoms): 186 s on 16 vCPUs (Intel Xeon).", "r²SCAN+rVV10 single point on a slab in our DFT code, with a search for lower electronic states, 2 runs (78 to 79 atoms): 156 to 258 s each on 16 vCPUs (AMD EPYC, Intel Xeon).", "optB88-vdW single point on a slab in our DFT code, with a search for lower electronic states, 2 runs (78 to 79 atoms): 63 to 68 s each on 16 vCPUs (AMD EPYC).", "RPBE single point on a slab in our DFT code, with a search for lower electronic states, 2 runs (78 to 79 atoms): 36 to 112 s each on 16 vCPUs (AMD EPYC, Intel Xeon).", "rev-vdW-DF2 force constants of an adsorbate by finite differences in our DFT code (79 atoms): 118 s on 16 vCPUs (Intel Xeon)."]}